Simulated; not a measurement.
{"formula": "Ti3V3Pt2", "space_group": "Pmm2", "property": "Bader charges", "method": {"name": "r²SCAN, with Bader's analysis of the density", "program": "our DFT code", "known_error": "In our tests on over 100 crystals, our DFT code's and VASP's mean charges of an element differed by 0.01 e in the median, and by about 0.3 e at most, in perchlorates, where our DFT code's match a calculation with all the electrons."}, "notes": ["Sites are numbered by element in the order of the structure's list, and are given only where an element's atoms differ by 0.05 e or more.", "A Bader charge is not an oxidation state: in a salt it's usually smaller, and in an alloy it also counts how the atoms share the space.", "Our own script averages the atoms' charges, and gives any maximum of the density on a bond between two like atoms of a non-metal or metalloid to those atoms.", "Electrons between the atoms, as in an electride, count as an atom's unless the density has a maximum there.", "The values leave out spin–orbit coupling."], "caution": "The crystal's structure or ground state is in some doubt; see the notes after the results.", "values": {"mean_charges_e": {"Ti": 1.09, "V": 0.59, "Pt": -2.52}, "charges_of_unlike_sites_e": {"Ti1": 1.16, "Ti2": 1.05, "V1": 0.52, "V2": 0.63}, "mean_basin_volumes_Å3": {"Ti": 10.6, "V": 12.2, "Pt": 24.8}}, "structure": {"cell": {"a": 4.878, "b": 4.916, "c": 4.916}, "sites": [["Ti", "1a", 0, 0, 0], ["Ti", "2h", 0.5, 0.2521, 0.257], ["V", "1a", 0, 0, 0.5071], ["V", "2f", 0.2494, 0.5, 0.7526], ["Pt", "1b", 0, 0.5, 0.2538], ["Pt", "1c", 0.5, 0, 0.756]], "relaxed_in": "r²SCAN", "starting_structure": "a calculated one from the Open Quantum Materials Database"}, "ground_state": {"method": "r²SCAN", "program": "our DFT code", "energy_above_hull_meV_per_atom": 6, "magnetic_order": "antiferromagnetic"}, "notes_on_the_results": {"notes": ["The remaining notes are on the crystal's structure and ground state.", "The crystal lies 6 meV per atom above another structure of this formula, one from OQMD in space group R32.", "Only some starts reach its moments, and DFT often gives such a metal moments that the real one lacks, so this one's may not be real."]}, "run_times": {"this_property": ["Our DFT code, r²SCAN single point with Bader charges (16 atoms, 350 k-points, spin-polarised): 75 s on 16 vCPUs (AMD EPYC)."]}}